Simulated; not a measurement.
{"formula": "CdSiAs2", "space_group": "I-42d", "property": "the gap and the moments in a hybrid functional", "method": {"name": "a hybrid functional, starting from the crystal as relaxed in r²SCAN", "program": "dft", "settings": {"hybrid": "r2SCANh"}, "run_in": "r²SCANh", "as_run": ["The DFT code calculated the crystal as relaxed in r²SCAN, with no atom moved, in r²SCANh, which has 10% exact exchange at every range, with the rest of exchange and correlation from r²SCAN."], "in_general": "Bands and any moments are made self-consistent in the hybrid from the ground state's magnetic order, with atoms held and without spin–orbit coupling. The less a crystal screens, the more exact exchange it needs. In our tests against 125 nonmagnetic solids' measured gaps, HSE06 was mostly nearer where PBE0 gave under 5 eV, which averaged 0.5 too wide. PBE0 was nearer above. Beyond 6.5 eV both fell short. The DFT code gives the levels and the moments, and our own scripts find the band edges among them."}, "notes": ["The DFT code calculated the crystal as relaxed in r²SCAN, with no atom moved, in r²SCANh, which has 10% exact exchange at every range, with the rest of exchange and correlation from r²SCAN."], "structure": {"cell": {"a": 5.918, "c": 10.937}, "sites": [["Cd", "4a", 0, 0, 0], ["Si", "4b", 0, 0, 0.5], ["As", "8d", 0.2905, 0.25, 0.125]], "relaxed_in": "r²SCAN", "starting_structure": "a calculated one from the Materials Project"}, "values": {"band_gap_by_r²SCANh_in_eV": 1.56}, "notes_on_the_results": {"notes": ["Band gap (r²SCANh): 1.56 eV, direct, at Γ. r²SCAN's own gap is 1.09 eV, and direct."]}, "run_times": {"this_calculation": ["r²SCANh single point with band energies (8 atoms, 75 k-points, bands at 4 k-points): 73 s on 16 vCPUs (Intel Xeon)."]}}